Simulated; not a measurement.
{"formula": "Ba2NiAsN", "space_group": "P4/mmm", "property": "magnetic ground state among collinear orders", "method": {"name": "r²SCAN", "program": "dft", "known_error": "On metals of V to Ni other than oxides and halides in our tests, it told rightly whether a magnet has a net moment or is an antiferromagnet in 82 of 96, made strong magnets' net moments 14% too large on average, and gave moments to 13 of 22 that have no magnetic order. Its competing phases and elements may have used any of our builds. Put on one zero, their energies agreed within 0.13 meV per atom in nine of ten, but about one magnetic run in fifty ended in another state."}, "notes": ["The moments are spins alone, and a site's is that within a sphere whose radius is about 0.4 of its atom's shortest bond.", "The polarisation is averaged over about 0.1 eV.", "This is the lowest state found from six collinear starts."], "caution": "Some of these results are doubtful; see the notes after them.", "structure": {"cell": {"a": 5.861, "c": 3.505}, "sites": [["Ba", "2e", 0, 0.5, 0.5], ["Ni", "1a", 0, 0, 0], ["As", "1c", 0.5, 0.5, 0], ["N", "1b", 0, 0, 0.5]], "relaxed_in": "r²SCAN", "starting_structure": "a calculated one from the Alexandria database"}, "values": {"magnetic_order": "ferromagnetic", "kind_of_order_is_decided_in_this_method": false, "net_moment_μB_per_formula_unit": 0.13, "magnetisation_T": 0.012, "site_moments_μB": {"Ni": 0.08}, "spin_polarisation_at_fermi_level_percent": 2}, "ground_state": {"method": "r²SCAN", "program": "dft", "energy_above_hull_meV_per_atom": 73}, "notes_on_the_results": {"notes": ["Its moments are too faint for the states to be ranked, so the kind of order isn't decided.", "The pairs that N bridges at over 140° are Ni–N–Ni at 3.51 Å (180°). DFT often gives a metal weak moments that the real one lacks, so this one's may not be real."]}}